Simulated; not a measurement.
{"formula": "Cu3Au", "space_group": "Pm-3m", "property": "the elastic constants, and the bulk, shear and Young's moduli, in HSE06+D3", "method": {"name": "small strains in HSE06, starting from the crystal as relaxed in HSE06+D3", "program": "dft", "run_in": "HSE06+D3", "as_run": ["The DFT code strained the relaxed crystal in HSE06+D3. Its stresses are corrected for a coarse k-mesh by runs of r²SCAN+rVV10. r²SCAN has next to no gap there, so that correction is rough."], "in_general": "The crystal is relaxed in HSE06, with D3 dispersion if its ground state is in HSE06+D3 or has layers, chains or molecules, and strained slightly along each independent direction, in its magnetic order. Each cell's atoms are relaxed on a coarse k-mesh, and r²SCAN's change of stress on a fine one corrects for that, except in magnetic, correlated or nearly gapless insulators. The moduli are Hill's means at 0 K. The DFT code relaxes the crystal and each strained cell's atoms, and gives the stresses. Our own scripts combine them and fit the constants."}, "caution": "Some of these results are doubtful; see the notes after them.", "structure": {"cell": {"a": 3.693}, "sites": [["Cu", "3c", 0, 0.5, 0.5], ["Au", "1a", 0, 0, 0]], "relaxed_in": "HSE06+D3", "starting_structure": "a measured one from the Crystallography Open Database"}, "values": {"bulk_modulus_in_HSE06+D3_in_GPa": 168, "shear_modulus_in_HSE06+D3_in_GPa": 57, "Young's_modulus_in_HSE06+D3_in_GPa": 154}, "notes_on_the_results": {"notes": ["The DFT code strained the relaxed crystal in HSE06+D3. Its stresses are corrected for a coarse k-mesh by runs of r²SCAN+rVV10. r²SCAN has next to no gap there, so that correction is rough.", "Elastic constants in GPa (atoms relaxed under strains of about 2%): C₁₁ = 205, C₁₂ = 150, C₄₄ = 91.5.", "A polycrystal, by Hill's mean: bulk modulus 168 GPa, shear modulus 57.0 GPa, Young's modulus 154 GPa, Poisson's ratio 0.35. The crystal is so anisotropic that the mean is only a rough guide, since Reuss's and Voigt's bounds put the shear modulus between 47.9 and 66.1 GPa.", "With 686 k-points on the coarse mesh in place of 500, the bulk and shear moduli are 169 and 63.7 GPa, and single strains' stiffnesses move by up to 30%.", "Held at the hybrid's lattice and not its own, and with its atoms relaxed, r²SCAN+rVV10 gives a bulk modulus of 189 GPa and a shear modulus of 60.5 GPa."], "on_the_method": {"caveats": ["With 686 k-points on the coarse mesh in place of 500, the bulk and shear moduli are 169 and 63.7 GPa, and single strains' stiffnesses move by up to 30%."]}}, "run_times": {"this_calculation": ["r²SCAN+rVV10 relaxation in a fixed cell for the elastic constants, 3 runs (4 atoms, 20×20×20 k-mesh, 1 step): 5 to 26 s each on 16 vCPUs (AMD EPYC), summing to 50 s.", "HSE06+D3 relaxation in a fixed cell for the elastic constants, 2 runs (4 atoms, 500 k-points, 1 step): 36 to 44 s each on 16 vCPUs (AMD EPYC).", "r²SCAN+rVV10 single point for the elastic constants, 4 runs (4 atoms): from 4 s to 13 s (both of those: 500 k-points) on 4 vCPUs, summing to 34 s.", "r²SCAN+rVV10 single point for the elastic constants, 2 runs (4 atoms, 20×20×20 k-mesh): 12 s each on 16 vCPUs (AMD EPYC).", "HSE06+D3 single point for the elastic constants, 2 runs (4 atoms, 686 k-points): 45 to 97 s each on 16 vCPUs.", "Together these used 81 vCPU-minutes."]}}